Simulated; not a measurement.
{"conductor": "Ru (hcp)", "boundary": "(43-72) twin boundary", "disorientation_deg": 23, "series": ["The resistance of grain boundaries in Ru (hcp): twins by 180° about the boundary's normal", "The resistance of the (43-72) twin boundary in hcp conductors"], "method": "Landauer transmission at zero bias between two semi-infinite perfect crystals, from plane-wave PAW DFT in our DFT code, in r²SCAN, PBEsol and LAK (the meta-GGA of Lebeda, Aschebrock and Kümmel), all on one structure. The junction's potential comes from a slab of 253 atoms, with about 15 Å or more of each crystal, k-points that span 38 Å or more, a Gaussian smearing of 0.1 eV and no search for lower electronic states. Each crystal's potential comes from a bulk run of its own. The plane waves fade out smoothly around 450 eV in r²SCAN, 360 eV in PBEsol and 570 eV in LAK. The conductance per area, G, is averaged over the electrons' energies at 300 K, with the atoms at rest, and is summed over 234 inequivalent k-points in r²SCAN, which the program refined. With G₁ and G₂ the perfect crystals' ballistic conductances, the specific resistance is 1/G − (1/G₁ + 1/G₂)/2, a formula that takes the arriving electrons' directions to be randomised. 1 fΩ m² is 10⁻¹⁵ Ω m². In r²SCAN, PBEsol and LAK we left out the program's second self-consistent run, at 300 K and on refined k-points.", "structure_found_by": "The clean boundary is flat, ordered and at 0 K. 771 trials on interatomic potentials, ranked by the learned potential PET-MAD, proposed its forms. r²SCAN relaxed the best in a periodic bicrystal, whose boundaries are about 12 Å apart, and this is the lowest that ended soundly, or the simplest that ties with it. It was then set between two perfect crystals at r²SCAN's lattice, which were held at the offset of that bicrystal's grains, and r²SCAN relaxed the 18 Å between them again, in a slab with about 7 Å or more of each.", "tests": "On 15 ordered grain boundaries in 11 conductors, 25 Å of each crystal in the slab changed the resistance by at most 0.5%. Relaxing a region about 10 Å thicker around each of those boundaries changed its resistance by at most 2%. As a second code, SIESTA with TBtrans repeated 200 of our smaller ordered boundaries in PBEsol, on the same structures and by the same formula. Of those, 95 had a guest, and 183 were drawn at random. It gave no result on 2 more. Our DFT code's whole resistance differed from SIESTA's by a median 1.3%, and by at most 20%.", "lab_check": "This method missed its lab check. As a share of what measured polycrystals show for each boundary crossed, which is itself uncertain by up to twofold, the median resistance of clean coincidence boundaries was about 90% in Al, 20% in Cu and 20% in Ni. Against less certain measurements it was about 50% in Au and 80% in Mo. Aluminium's coherent twin resisted 9 times as much as in its one measurement, in each of two programs. Earlier studies by this method missed too, as real boundaries in bulk metals resisted more than the calculated ones.", "results": {"r²SCAN": {"specific_resistance_fOhm_m2": 0.602, "conductance_per_fOhm_m2": 0.7924, "perfect_crystal's_ballistic_conductance_per_fOhm_m2": 1.52, "percent_of_channels_reflected": 47.7, "program's_estimate_of_the_k_sum's_error_in_the_conductance_percent": 0.8}, "PBEsol": {"specific_resistance_fOhm_m2": 0.602, "conductance_per_fOhm_m2": 0.7905, "perfect_crystal's_ballistic_conductance_per_fOhm_m2": 1.51, "percent_of_channels_reflected": 47.6, "program's_estimate_of_the_k_sum's_error_in_the_conductance_percent": 0.8}, "LAK": {"specific_resistance_fOhm_m2": 0.611, "conductance_per_fOhm_m2": 0.7878, "perfect_crystal's_ballistic_conductance_per_fOhm_m2": 1.52, "percent_of_channels_reflected": 48.1, "program's_estimate_of_the_k_sum's_error_in_the_conductance_percent": 0.8}}, "range_across_methods_as_percent_of_their_mean": 1.4, "resistivity_that_one_such_boundary_across_a_line_every_10_nm_would_add_uOhm_cm": {"r²SCAN": 6.02, "PBEsol": 6.02, "LAK": 6.11}, "copper_calculated_likewise": {"boundary": "Σ5 (210)[001] symmetric tilt boundary", "specific_resistance_fOhm_m2": {"r²SCAN": 0.142, "PBEsol": 0.14, "LAK": 0.146}, "this_boundary's_over_that": {"r²SCAN": 4.2, "PBEsol": 4.3, "LAK": 4.2}}, "the_boundary": {"about": "In r²SCAN, for the clean boundary in the periodic bicrystal. A bond joins atoms within 3.24 Å. An atom is disturbed if its neighbours lie, as a root mean square, over a tenth of the shortest bond from their places in either grain.", "lattice_constants_A": [2.704, 2.704, 4.262], "energy_J_m2": 2.112, "excess_volume_A3_per_A2": 0.31, "repeat's_area_A2": 71.2, "the_boundary's_plane_is": "no mirror or glide plane", "disturbed_atoms_per_nm2": 30.9, "net_bonds_missing_per_nm2": 15.4, "shortest_distances_A": {"bicrystal": {"Ru–Ru": 2.32}, "bulk": {"Ru–Ru": 2.64}}}, "its_electrons": {"method": "r²SCAN", "percent_reflected_at_0.15_eV_below_the_Fermi_level_at_it_and_0.15_eV_above": [48, 48, 48], "least_and_most_Bader_charge_e": {"between_the_crystals": {"Ru": [-0.03, 0.02]}, "in_the_lower_crystal": {"Ru": 0.0}}}, "structure": {"repeat_in_the_plane_A": [[8.3278, 0.0, 0.0], [-2.607, 8.5549, 0.0]], "lower_crystal": {"fills_the_heights_below_A": 3.018, "vectors_A": [[-8.3278, 0.0, 0.0], [2.607, -8.5549, 0.0], [-4.3766, 2.4862, 0.3789]], "atoms_A": [["Ru", -1.296, 2.923, 5.607], ["Ru", 1.111, 1.96, 6.112]]}, "atoms_between_A": [["Ru", 3.317, 7.731, 3.08], ["Ru", 3.094, 5.116, 3.332], ["Ru", 1.549, 1.666, 3.458], ["Ru", -1.284, 7.603, 3.708], ["Ru", 5.504, 4.154, 3.841], ["Ru", 5.275, 1.533, 4.091], ["Ru", 1.127, 6.64, 4.223], ["Ru", 0.9, 4.02, 4.472], ["Ru", 7.678, 0.574, 4.601], ["Ru", 4.849, 6.508, 4.847], ["Ru", 3.303, 3.062, 4.966], ["Ru", 3.081, 0.435, 5.227], ["Ru", -1.061, 5.545, 5.348], ["Ru", 7.035, 2.924, 5.616], ["Ru", 2.881, 8.025, 5.738], ["Ru", 2.648, 5.407, 6.001], ["Ru", 1.107, 1.966, 6.116], ["Ru", -1.729, 7.904, 6.35], ["Ru", 5.063, 4.442, 6.484], ["Ru", 4.835, 1.819, 6.718], ["Ru", 0.687, 6.935, 6.902], ["Ru", 0.456, 4.308, 7.145], ["Ru", 7.233, 0.87, 7.261], ["Ru", 4.407, 6.803, 7.496], ["Ru", 2.861, 3.351, 7.606], ["Ru", 2.654, 0.74, 7.852], ["Ru", -1.506, 5.827, 7.941], ["Ru", 6.609, 3.202, 8.311], ["Ru", 2.451, 8.318, 8.419], ["Ru", 2.22, 5.704, 8.663], ["Ru", 0.657, 2.259, 8.767], ["Ru", -2.171, 8.196, 8.979], ["Ru", 4.649, 4.756, 9.122], ["Ru", 4.421, 2.116, 9.302], ["Ru", 0.254, 7.204, 9.554], ["Ru", 0.026, 4.594, 9.778], ["Ru", 6.799, 1.149, 10.006], ["Ru", 3.947, 7.114, 10.153], ["Ru", 2.403, 3.662, 10.252], ["Ru", 2.226, 1.057, 10.437], ["Ru", 6.399, 6.127, 10.494], ["Ru", 6.26, 3.533, 11.067], ["Ru", 2.004, 8.51, 11.141], ["Ru", 0.274, 2.547, 11.537], ["Ru", 1.618, 5.952, 11.557], ["Ru", -2.521, 8.483, 11.597], ["Ru", 4.063, 5.041, 11.641], ["Ru", 4.084, 2.404, 11.743], ["Ru", 6.072, 6.207, 12.81], ["Ru", 2.033, 1.066, 12.863], ["Ru", 3.682, 7.257, 12.941], ["Ru", 2.23, 3.711, 12.955], ["Ru", 6.55, 1.351, 12.965], ["Ru", -0.228, 4.619, 13.282], ["Ru", 0.02, 7.238, 13.654], ["Ru", 4.175, 2.224, 14.049], ["Ru", 4.375, 4.866, 14.124], ["Ru", -2.419, 8.306, 14.217], ["Ru", 0.406, 2.352, 14.399], ["Ru", 1.963, 5.795, 14.493], ["Ru", 2.219, 8.401, 14.804], ["Ru", 6.369, 3.292, 14.905], ["Ru", -1.7, 5.913, 15.234], ["Ru", 2.42, 0.826, 15.378], ["Ru", 2.604, 3.455, 15.633], ["Ru", 4.17, 6.901, 15.707], ["Ru", 6.995, 0.946, 15.929], ["Ru", 0.222, 4.385, 16.04], ["Ru", 0.453, 7.02, 16.294], ["Ru", 4.599, 1.909, 16.541], ["Ru", 4.825, 4.533, 16.743], ["Ru", -1.965, 7.985, 16.86], ["Ru", 0.861, 2.052, 17.087], ["Ru", 2.408, 5.501, 17.207], ["Ru", 2.641, 8.113, 17.454], ["Ru", 6.793, 3.013, 17.576], ["Ru", -1.305, 5.63, 17.86], ["Ru", 2.836, 0.524, 17.994], ["Ru", 3.057, 3.152, 18.253], ["Ru", 4.608, 6.596, 18.348], ["Ru", 7.436, 0.664, 18.595], ["Ru", 0.656, 4.111, 18.727], ["Ru", 0.885, 6.728, 18.988], ["Ru", 5.035, 1.619, 19.126], ["Ru", 5.264, 4.248, 19.369], ["Ru", -1.53, 7.693, 19.495], ["Ru", 1.303, 1.759, 19.745], ["Ru", 2.853, 5.208, 19.87], ["Ru", 3.08, 7.824, 20.123], ["Ru", 7.228, 2.717, 20.247], ["Ru", -0.867, 5.339, 20.5], ["Ru", 3.279, 0.233, 20.631], ["Ru", 3.505, 2.854, 20.891], ["Ru", 5.049, 6.301, 21.013], ["Ru", 7.877, 0.363, 21.265]], "upper_crystal": {"fills_the_heights_above_A": 21.325, "vectors_A": [[8.3278, 0.0, 0.0], [-2.607, 8.5549, 0.0], [4.3766, -2.4862, 0.3789]], "atoms_A": [["Ru", 7.017, 5.632, 17.852], ["Ru", 4.609, 6.595, 18.357]]}}, "run_times": ["r²SCAN relaxation between two leads, in our DFT code (169 atoms): 27 s on one H100.", "r²SCAN transmission in our DFT code (253 atoms): 298 s on one H100.", "PBEsol transmission in our DFT code (253 atoms): 341 s on one H100.", "LAK transmission in our DFT code (253 atoms): 345 s on one H100."]}